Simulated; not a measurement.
{"formula": "La(SeO3)2", "space_group": "C2/c", "property": "relaxed structure and formation energy", "method": {"name": "r²SCAN", "program": "dft", "known_error": "On oxides and halides in our tests, it missed measured formation enthalpies by 0.07 eV per atom and volumes by 1% on average. Its competing phases and elements may have used any of our builds. Put on one zero, their energies agreed within 0.13 meV per atom in nine of ten, but about one magnetic run in fifty ended in another state."}, "notes": ["The hull is built from a list of measured and predicted phases of these elements, in the same method. Most of those were relaxed by a learned potential and then loosely by DFT, which in a few left the potential's cell as it was.", "A label such as O1 counts that element's sites, in the structure's order.", "The formation energy is relative to double hcp La, trigonal Se and O₂ molecules.", "Without a U, r²SCAN can turn an insulating oxide or halide with moments into a metal.", "r²SCAN can give a metal moments that are too large, or that the real one lacks, and can choose the wrong order."], "caution": "Some of these results are doubtful; see the notes after them.", "values": {"formation_energy_eV_per_atom": -1.624, "energy_above_hull_meV_per_atom": 101, "cohesive_energy_eV_per_atom": 4.52, "band_gap_eV": 0.0, "states_at_fermi_level_per_eV_per_atom": 0.16, "unenhanced_sommerfeld_coefficient_mJ_per_K2_per_mol_of_atoms": 0.37, "density_g_per_cm3": 4.7, "volume_Å3_per_atom": 15.42, "magnetic_order": "antiferromagnetic", "kind_of_order_is_decided_in_this_method": false, "net_moment_μB_per_formula_unit": 0.0, "dimensions_of_bonding": 3, "is_polar": false, "nearest_neighbours_Å": {"Se–O": 1.67, "La–O": 2.52}, "neighbours": {"La": "10 O at 2.52 to 2.96 Å", "Se": "3 O (1 at 1.67, 1 at 1.70 and 1 at 1.71 Å) [SeO₃ trigonal pyramid]", "O1": "1 Se at 1.67 Å and 1 La at 2.52 Å", "O2": "1 Se at 1.70 Å and 2 La at 2.55 and 2.65 Å", "O3": "1 Se at 1.71 Å and 2 La at 2.62 and 2.96 Å"}, "lowest_mixture_of_other_formulas": [{"formula": "La2(SeO3)3", "space_group": "Pnma", "share_of_atoms": 0.518, "formation_energy_eV_per_atom": -2.044, "structure_is_from": "the Materials Project"}, {"formula": "La2(SeO4)3", "space_group": "C2/c", "share_of_atoms": 0.315, "formation_energy_eV_per_atom": -1.741, "structure_is_by_analogy": true}, {"formula": "SeO2", "space_group": "P4_2/mbc", "share_of_atoms": 0.167, "formation_energy_eV_per_atom": -0.705, "structure_is_from": "the Materials Project"}], "energy_above_that_mixture_meV_per_atom": 101}, "structure": {"cell": {"a": 11.32, "b": 8.053, "c": 7.421, "beta": 124.87}, "sites": [["La", "4e", 0, 0.1579, 0.25], ["Se", "8f", 0.1899, 0.4928, 0.7106], ["O", "8f", 0.0993, 0.333, 0.0844], ["O", "8f", 0.133, 0.0449, 0.6402], ["O", "8f", 0.1852, 0.3867, 0.5068]], "relaxed_in": "r²SCAN", "before_relaxation": {"source": "a calculated one from the Alexandria database", "space_group": "C2/c", "cell": {"a": 11.492, "b": 8.092, "c": 7.447, "beta": 124.95}, "sites": [["La", "4e", 0, 0.1586, 0.25], ["Se", "8f", 0.1906, 0.499, 0.7086], ["O", "8f", 0.0992, 0.3248, 0.0818], ["O", "8f", 0.1314, 0.0495, 0.6435], ["O", "8f", 0.1812, 0.394, 0.4955]]}}, "notes_on_the_results": {"notes": ["DFT reaches this structure both by itself and after a learned potential has taken the relaxation's first steps. No distortion of lower symmetry was looked for, except any that an order of spins or orbitals brings, so the crystal may be unstable against one.", "The states at the Fermi level are averaged over about 0.1 eV. Its bands overlap so little that this average may be what gives it most of them, so they and the Sommerfeld coefficient are only rough.", "Through its 10 O, La shares edges with 4 La and 2 Se, and corners with 6 Se. Through its 3 O, Se shares an edge with 1 La, and corners with 3 La.", "Another structure of this formula, one built by analogy with a form of CeSe₂O₆, in space group P2_1/c, lies 6 meV per atom below the crystal. That structure has a formation energy of −1.630 eV per atom and 16.3 Å³ per atom, and is listed with 36 atoms in its primitive cell. On its own mesh of k-points, that structure's gap is 0.6 eV in r²SCAN (a full calculation may find another magnetic order, and a gap that differs by about 1 eV).", "The magnetic order is undecided, since the lowest states are too close to rank with confidence.", "It has no gap, as the valence and conduction bands overlap, by at least 0.06 eV."]}, "run_times": {"relaxation_and_ground_state": ["The learned potential PET-MAD, first guess at the structure, which DFT may not use (18 atoms): 14 s on 4 vCPUs (Intel Xeon).", "r²SCAN single point, 3 runs (18 atoms): from 20 s (72 k-points, light settings) to 27 s (36 k-points, spin-polarised) on 4 vCPUs, summing to 68 s.", "r²SCAN single point, 12 runs (spin-polarised): from 9 s (18 atoms, 72 k-points, light settings) to 43 s (18 atoms, 7×7×7 k-mesh) on 16 vCPUs (AMD EPYC), summing to 3.2 min.", "r²SCAN relaxation, 2 runs (18 atoms, spin-polarised, 7 steps): 27 s (60 k-points) and 37 s (144 k-points) on 16 vCPUs (AMD EPYC).", "r²SCAN single point with band energies, 2 runs (18 atoms, 7×7×7 k-mesh, spin-polarised): 42 s (bands at 34 k-points) and 86 s (bands at 146 k-points) on 16 vCPUs (AMD EPYC).", "Together these used 1.8 vCPU-hours."]}}